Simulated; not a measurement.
{"material": "amorphous As₂₂Ge₂₁Se₅₁S₆", "nominal_atomic_percent": {"As": 22.0, "Ge": 21.0, "S": 6.0, "Se": 51.0}, "how_its_cells_were_made": "A learned potential (a NEP) cooled 6 melts of about 100 atoms (starting temperature 1200 K) at 0.7 K/ps, under 0.3 GPa, and another, PET-MAD, annealed them. VASP, in r²SCAN+rVV10 without spin, then relaxed each glass's atoms and volume at 0 K. The melts were cooled under a load, which was chosen to bring six trial glasses near their measured densities. So fast a quench leaves more disorder than a real glass has, and the composition may really crystallise or unmix.", "cells": 6, "density": {"method": "The volume that VASP's r²SCAN+rVV10 gave after the learned potential's quench.", "known_error": "It was about 4% under the measured density in 32 chalcogenide glasses and films.", "g_per_cm3": 4.24}, "thermal_conductivity": {"method": "Calculated by the harmonic theory of Allen and Feldman, in r²SCAN+rVV10 without spin, by our plane-wave PAW DFT code. That relaxed each cell's atoms again at its volume, to 0.003 eV/Å, and found its force constants by perturbation theory, at 300 eV and Γ. They were interpolated to 4×4×4 wavevectors, with the long-ranged forces of the Born charges. Those forces are left out in cell 6, and the levels there are smeared by 0.05 eV. A mode's diffusivity sums its couplings to the others by the heat flux, and we gave that sum's delta function a Gaussian's standard deviation of 0.43 to 0.44 meV, which is four spacings of the lower half of the modes. The modes have Bose–Einstein statistics, and the structure is frozen at every temperature. Anharmonicity, the long free paths of sound waves, any electrons' heat and a film's interfaces are left out.", "known_error": "It usually reads low, and it failed its check on changes. For about 35 chalcogenide glasses and films at room temperature, it gave a median of about 0.75 of the measured value, and 0.6 to 1.15 for eight in ten. Most bulk selenides read about 0.7, as did Ge₂Sb₂Te₅, the best-measured film, while one laboratory's films and two Te-rich glasses mostly read high. It followed the changes among bulk Ge–Ga–Se glasses, but among like tellurides it did worse than assuming none. Other temperatures are unchecked, and many such glasses soften or crystallise below 600 K.", "numerical_tests": "In tests on about ten chalcogenide cells, another k-point moved the value at 300 K by up to 4%, and the recommended 500 eV by about 1% at most. Leaving out the Born charges' forces lowered it by 2 to 6%. VASP's force constants, with our own sum, gave 7% more in one cell. Twice the atoms moved GeSe₂'s by −1 ± 3%.", "at_300_k_w_per_m_k": 0.157, "its_standard_error_over_the_cells": 0.0008, "by_cell_at_300_k_w_per_m_k": {"1": 0.159, "2": 0.158, "3": 0.155, "4": 0.158, "5": 0.158, "6": 0.154}, "thermal_diffusivity_at_300_k_mm2_per_s": 0.117, "by_temperature_w_per_m_k": {"100 K": 0.14, "150 K": 0.149, "200 K": 0.154, "250 K": 0.156, "300 K": 0.157, "400 K": 0.158, "500 K": 0.159, "600 K": 0.159}, "notes_on_the_results": {"cautions": ["Cell 6: Its response to a field was very uneven, or off by over 10% by the program's estimate, so it was run again without the field."]}}, "minimum_thermal_conductivity": {"method": "Cahill and Pohl's formula, for comparison, with the speeds of sound from Voigt's averages of VASP's r²SCAN+rVV10 elastic constants. For those a learned potential proposed how the ions follow a strain.", "known_error": "It reads high. For about 35 chalcogenides, the value at 300 K was a median 1.3 times the measured one, and 1.1 to 2.1 for eight in ten. Such cells' Young's moduli average about 14% under the measured ones, so the speeds are probably a little low.", "longitudinal_and_transverse_speeds_km_per_s": [2.36, 1.27], "at_300_k_w_per_m_k": 0.28, "at_high_temperature_w_per_m_k": 0.29}, "thermodynamics": {"method": "Our harmonic sums over the same r²SCAN+rVV10 modes of our DFT code, at constant volume.", "known_error": "They weren't checked against measurements. They leave out anharmonicity, expansion, the glass transition and the configurational entropy.", "heat_capacity_j_per_g_k": {"100 K": 0.223, "150 K": 0.271, "200 K": 0.296, "250 K": 0.309, "300 K": 0.317, "400 K": 0.326, "500 K": 0.33, "600 K": 0.332}, "vibrational_entropy_at_300_k_j_per_k_and_mole_of_atoms": 39.3, "zero_point_energy_mev_per_atom": 29.0}, "vibrations": {"method": "Our sums over the same harmonic r²SCAN+rVV10 modes and Allen–Feldman diffusivities of our DFT code, with the cells pooled. A participation ratio is 1 where all atoms share a mode's energy equally.", "known_error": "They weren't checked against measurements. In four cells of various glasses, VASP's wavenumbers agreed within about 5 cm⁻¹ (root mean square). So small a cell describes the lowest band poorly, and overstates a localised mode's participation ratio.", "columns": ["per cent of the modes", "their mean diffusivity in mm²/s", "per cent of the conductivity at 300 K", "their mean participation ratio at Γ", "per cent of the infrared intensity at Γ, by the Born charges of cells 1, 2, 3, 4 and 5"], "by_wavenumber_per_cm": {"0 to 50": [14.3, 0.316, 41.1, 0.44, 1.8], "50 to 100": [24.6, 0.172, 38.1, 0.44, 5.5], "100 to 150": [16.2, 0.083, 11.9, 0.35, 7.3], "150 to 200": [6.9, 0.016, 0.9, 0.11, 7.7], "200 to 250": [16.2, 0.027, 3.5, 0.15, 31.4], "250 to 300": [15.2, 0.033, 3.9, 0.16, 25.3], "300 to 350": [4.0, 0.014, 0.4, 0.06, 11.4], "350 to 400": [2.1, 0.006, 0.1, 0.03, 7.9], "400 to 450": [0.5, 0.003, 0.0, 0.02, 1.5]}}, "dielectric_response": {"method": "Perturbation theory in r²SCAN+rVV10 by our DFT code, on one shifted k-point, with the ions' part from the harmonic modes at Γ. One soft mode can dominate that part in a cell, so these are medians over cells 1, 2, 3, 4 and 5.", "known_error": "These weren't checked against measurements, and defect levels in a quenched cell's gap can inflate them. In 99 chalcogenide cells the electronic constant was a median 6% above that of a method in VASP, and the static one 9%.", "electronic_dielectric_constant": 7.62, "static_dielectric_constant": 11.7, "mean_born_charges_e": {"As": 1.03, "Ge": 2.42, "S": -1.59, "Se": -1.25}}, "run_times": ["r²SCAN+rVV10 relaxation, perturbation theory with a field and Allen–Feldman sums in our DFT code, 6 runs (100 atoms): 1,007 to 1,664 s each on 16 vCPUs (AMD EPYC).", "r²SCAN+rVV10 relaxation, perturbation theory and Allen–Feldman sums in our DFT code (100 atoms): 965 s on 16 vCPUs (AMD EPYC)."]}